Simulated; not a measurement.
{"formula": "SnGe(PO4)2", "space_group": "C2/m", "property": "band gap", "method": {"name": "HSE06, without phonons or spin–orbit coupling, but for the values that name the coupling", "program": "dft"}, "notes": ["HSE06's band edges were sought on its k-mesh, at points where the ground state's bands lie at or near their edges, and where its own levels pointed to a narrower gap. So a place that symmetry doesn't fix is usually taken from those bands, and is only rough.", "The change that spin–orbit coupling makes to the gap is from HSE06 made self-consistent with it.", "Coordinates of k are in the reciprocal axes of the conventional cell."], "values": {"band_gap_eV": 5.28, "gap_type": "indirect", "valence_top_at": "near k = (0, 0.48, 0.5)", "conduction_bottom_at": "zone-boundary point k = (0, 0, 0.5)", "least_direct_gap_eV": 5.54, "least_direct_gap_at": "zone-boundary point k = (0.5, 0.5, 0)", "band_gap_with_spin_orbit_eV": 5.23, "least_direct_gap_with_spin_orbit_eV": 5.48}, "structure": {"cell": {"a": 7.846, "b": 5.111, "c": 7.329, "beta": 93.12}, "sites": [["Sn", "2a", 0, 0, 0], ["Ge", "2c", 0, 0, 0.5], ["P", "4i", 0.3641, 0, 0.707], ["O", "4i", 0.231, 0, 0.5475], ["O", "4i", 0.301, 0, 0.8976], ["O", "8j", 0.0214, 0.2528, 0.3136]], "relaxed_in": "r²SCAN", "starting_structure": "a calculated one from the Open Quantum Materials Database"}, "ground_state": {"method": "r²SCAN", "program": "dft", "energy_above_hull_meV_per_atom": 37, "band_gap_eV": 4.43, "band_gap_with_spin_orbit_eV": 4.38, "magnetic_order": "none"}, "notes_on_the_results": {"on_the_method": {"known_error": "In our tests on crystals other than halides to which it gave 4 to 6 eV, HSE06 missed 14 measured band gaps by 0.4 eV on average, nearly always too narrow, and 28 edges of absorption by as much, either way."}}, "run_times": {"this_property": ["HSE06 single point with band energies, 3 runs (12 atoms): from 11 s (48 k-points, bands at 1 k-point) to 14 s (48 k-points, bands at 6 k-points) on 16 vCPUs (AMD EPYC), summing to 38 s.", "HSE06+SOC single point with band energies (12 atoms, 30 k-points, bands at 2 k-points): 60 s on 16 vCPUs (AMD EPYC).", "Together these used 26 vCPU-minutes."]}}